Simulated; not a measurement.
{"formula": "Co2GeO3", "space_group": "P-1", "property": "Bader charges", "method": {"name": "r²SCAN+U (U = 2.3 eV on Co), with Bader's analysis of the density", "program": "our DFT code", "known_error": "In our tests on over 100 crystals, our DFT code's and VASP's mean charges of an element differed by 0.01 e in the median, and by about 0.3 e at most, in perchlorates, where our DFT code's match a calculation with all the electrons."}, "notes": ["A Bader charge is not an oxidation state: in a salt it's usually smaller, and in an alloy it also counts how the atoms share the space.", "Our own script averages the atoms' charges, and gives any maximum of the density on a bond between two like atoms of a non-metal or metalloid to those atoms.", "The remaining notes are on the crystal's structure and ground state.", "In our tests on oxides, the gap in r²SCAN with a U missed measured ones by 0.5 eV on average, and was about as often too wide as too narrow.", "r²SCAN+U can choose the wrong magnetic order, or give one to a crystal that really has none."], "caution": "The crystal's structure or ground state is in some doubt; see the notes after the results.", "structure": {"cell": {"a": 5.024, "b": 5.338, "c": 6.082, "alpha": 90.89, "beta": 92.87, "gamma": 113.14}, "sites": [["Co", "2i", 0.0222, 0.3579, 0.2044], ["Co", "2i", 0.2265, 0.9274, 0.3757], ["Ge", "2i", 0.3891, 0.3154, 0.7594], ["O", "2i", 0.0423, 0.2849, 0.8819], ["O", "2i", 0.1794, 0.2737, 0.4857], ["O", "2i", 0.3607, 0.9505, 0.718]], "relaxed_in": "r²SCAN+U (U = 2.3 eV on Co)", "starting_structure": "a calculated one from the Alexandria database"}, "values": {"mean_charges_e": {"Co": 1.29, "Ge": 1.33, "O": -1.31}, "mean_basin_volumes_Å3": {"Co": 10.6, "Ge": 15.2, "O": 12.8}}, "ground_state": {"method": "r²SCAN+U", "program": "our DFT code", "energy_above_hull_meV_per_atom": 261, "magnetic_order": "antiferromagnetic"}, "notes_on_the_results": {"notes": ["The remaining notes are on the crystal's structure and ground state.", "The crystal's relaxation began in space group C2/c with 12 atoms in the primitive cell, and didn't keep that symmetry.", "The lowest calculated mixture of competing phases rests on the fitted energy of Co, with which that metal's compounds are usually off by 0.1 eV for each of its atoms, and seldom by over 0.3. Alloys and other metal-rich compounds of Co are left out in r²SCAN+U, and one of them might lower the mixture."]}, "run_times": {"this_property": ["Our DFT code, r²SCAN+U single point with Bader charges (24 atoms, 126 k-points, spin-polarised): 1.8 min on 16 vCPUs (AMD EPYC)."]}}